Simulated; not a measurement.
{"formula": "Cd4ZnS5", "space_group": "R3m", "property": "point defect", "of": {"defect": "Li on Zn's site"}, "method": {"name": "r²SCAN supercell at one k-point, searched from several starting structures in PBEsol, corrected for its size, and set against HSE06's band edges", "program": "VASP 6.6.1, with our DFT code for the band edges and the permittivity, and pydefect 0.10.1 for the correction", "known_error": "Twenty-four acceptors' levels were 0.26 eV from measured ones on average, and mostly too deep, and localised holes were up to 0.8 eV too deep; formation energies were 0.5 eV off for Schottky and Frenkel pairs, nearly all in halides, and a like calculation of neutral oxygen vacancies was 0.8 eV off."}, "notes": ["Charges from +1 to −1 were calculated, in a supercell of 70 atoms whose images lie 10.8 Å apart. There, at one mean-value k-point, away from Γ, VASP relaxed ten defect structures with PBEsol, and then, with r²SCAN, the best at each charge that the defect held. A relaxation stops, often at its first step in the second functional, once it is predicted to gain under 4 meV more in the first or 8 meV in the second, and that gain is counted. One that runs out of steps may have up to 50 meV left. The size correction (after Kumagai and Oba) uses a static permittivity of 8.9 to 9.4 by axis.", "The remaining notes are on the crystal's structure and ground state.", "The gap in r²SCAN is typically 20 to 30% too narrow, by our tests."], "caution": "Some of these results are doubtful; see the notes after them.", "structure": {"cell": {"a": 4.078, "c": 50.371}, "sites": [["Cd", "3a", 0, 0, 0], ["Cd", "3a", 0, 0, 0.1963], ["Cd", "3a", 0, 0, 0.4019], ["Cd", "3a", 0, 0, 0.5981], ["Zn", "3a", 0, 0, 0.7988], ["S", "3a", 0, 0, 0.0503], ["S", "3a", 0, 0, 0.2465], ["S", "3a", 0, 0, 0.4524], ["S", "3a", 0, 0, 0.6484], ["S", "3a", 0, 0, 0.8449]], "relaxed_in": "r²SCAN", "starting_structure": "a calculated one from the Alexandria database"}, "values": {"host_band_gap_eV": 2.2, "stable_charges": [1, 0, -1], "transition_levels": [{"charges": "+1/0", "above_valence_band_eV": 0.16, "below_conduction_band_eV": 2.04}, {"charges": "0/-1", "above_valence_band_eV": 0.35, "below_conduction_band_eV": 1.84, "kind": "hole localised at the defect"}], "formation_energy_with_fermi_level_at_valence_band_top_eV": {"+1": 0.6, "0": 0.76, "-1": 1.12}, "formation_energy_with_fermi_level_in_mid_gap_eV": 0.02, "growth_for_these_energies": {"favours_the_defect": "most", "chemical_potentials_from_elements_at_0_K_eV": {"Li": -2.27, "Zn": -1.96}, "in_equilibrium_with": ["the phases into which the crystal would decompose, in its place", "elemental S", "solid ZnS from the Materials Project", "solid Li₂S from the Materials Project"]}, "unpaired_electrons": {"+1": 0, "0": 1, "-1": 0}, "capture_of_a_carrier": {"charge_before": 0, "captures": "electron", "zero_phonon_line_eV": 1.84, "relaxation_energy_eV": 0.69, "mean_phonon_energy_meV": 20, "huang_rhys_factor": 33.9, "classical_barrier_to_nonradiative_capture_eV": 0.48, "emission_peak_if_radiative_eV": 1.15, "emission_width_at_300_K_eV": 0.46}}, "ground_state": {"method": "r²SCAN", "program": "our DFT code", "energy_above_hull_meV_per_atom": 24, "magnetic_order": "none"}, "notes_on_the_results": {"notes": ["Aligned by the mean electrostatic potential, HSE06's valence-band top lies 0.39 eV below r²SCAN's, and its conduction-band bottom 0.20 eV above r²SCAN's, whose gap is 1.61 eV with the supercell's settings. Unless it is said below, a deep level stays put while those edges move, so its depth changes by that edge's shift.", "At the level (0/−1) the hole is localised on a single S (one with 1 Cd, 1 Li and 2 Zn neighbours). Its energy is taken from the orbital that it empties, in the distorted cell with that orbital filled, since r²SCAN would spread it out, and moves with the valence-band top from r²SCAN to HSE06.", "At a charge of −1, it has 4 S at 2.41 to 2.58 Å, where Zn had 4 S at 2.33 to 2.44 Å. At a charge of +1, it has 4 S at 2.36 to 2.71 Å, where Zn had 4 S at 2.33 to 2.44 Å, and lies 0.5 Å off the site, and one S atom has moved 1.2 Å off its site, and two S have formed a bond of 2.12 Å. At a charge of 0 the defect has the localised hole. 66% of its orbital is on one S, with 6% on another S nearby. The first S's 2 bonds to Zn, of 2.36 Å, lengthen by 0.08 Å, its bond to Cd, of 2.50 Å, lengthens by 0.08 Å, and its bond to Li, of 2.57 Å, lengthens by 0.96 Å. The S moves 0.49 Å relative to those neighbours.", "These energies put the crystal 24 meV per atom above its competing phases of other formulas, which is within the functional's error, so it is taken as level with them, which narrows the chemical potentials' range or fixes them.", "At a charge of 0 the defect can capture an electron from the conduction-band bottom, which frees 1.84 eV. The atoms then move, by 4.1 amu^½ Å in mass-weighted distance, and give 0.69 eV to phonons, so the emission peaks at 1.15 eV. Of that relaxation, 0.12 eV is the correction for the cell's size, mostly for the ions' polarisation beyond it. The motion and its forces are only those within the cell. By the forces that set off that motion, the phonons' mean energy is 20 meV, and so the Huang–Rhys factor is 34. That makes the band 0.28 eV wide at half its height in the cold, and 0.46 eV at 300 K. The two states' parabolas cross 0.48 eV up, which is the classical barrier to capture without light. Any error in HSE06's gap passes into these energies. Stiff modes rule the phonons' mean energy, so the Huang–Rhys factor is a lower bound. In our tests in GaN, this method's emission peaks were 0.15 to 0.9 eV too low.", "With the Fermi level less than 1.08 eV below the conduction-band bottom its energy is below zero, so it would form until it had pushed the Fermi level back.", "The charge 0 is stable by only 0.10 eV, which is within this method's error, so it may not be stable at all. This Li has no valence electron left to give once the defect's charge is −1, so at +1 the further holes are on the host's atoms. Only the nearest neighbours are listed, so longer bonds may be left out."]}, "run_times": {"this_property": ["Our DFT code, r²SCAN single point (10 atoms, 49 k-points): 5 s on 4 vCPUs (AMD EPYC 9R45).", "Our DFT code, HSE06 single point (10 atoms, 49 k-points): 45 s on 16 vCPUs (AMD EPYC).", "Our DFT code, r²SCAN single point with band energies (10 atoms, 100 k-points, bands at 4 k-points): 14 s on 4 vCPUs (Intel Xeon 6975P-C).", "Our DFT code, r²SCAN DFPT Γ-point phonons, permittivity and Born charges with their ground state (10 atoms, 100 k-points, further k-points of its own for the field's response): 55 s on 16 vCPUs (AMD EPYC).", "pydefect, finite-size charge corrections, 16 runs: 2 to 3 s each on 4 vCPUs (Intel Xeon), summing to 37 s.", "Its runs, timed or not, include those on the perfect crystal, and any on an element, but not those behind its hull of competing phases."]}}